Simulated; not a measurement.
{"material": "amorphous SiO₂/largely crystalline HfO₂ with an oxide layer of 75% Sm and 25% Ta", "family": "dipole layers between amorphous silica and largely crystalline hafnia", "design": {"dopant": "Sm", "codopant": "Ta", "share": 25}, "added_cations_1e14_per_cm2": {"Sm": 5.44, "Ta": 1.81}, "method": "Learned potentials made this structure. NEP89 quenched the two films, and PET-MAD relaxed them, and then, with every mass set to 25 u, melted the middle of the stack at 5000 K, held it at 3200 K for 4.5 ps, cooled it to 1400 K in 9 ps and then to 100 K, and relaxed it. r²SCAN in our DFT code at 500 eV (PAW, Γ point, dipole correction) then relaxed it for up to 12 steps, towards 0.12 eV/Å. Atoms tagged 0 stayed where the potentials put them, and those tagged 2 moved as one body. The undoped stacks' and crystalline oxides' values were calculated beforehand in our DFT code, with the same PAW files. A threshold shift is the vacuum step of a blank, which is the same stack with a layer of HfO₂, less this stack's. The learned potential is poor for open 4f shells, so it melted Y in place of Sm, and only the DFT relaxation tells the two apart. There Sm is trivalent, with its 4f electrons held in the core, so their levels are left out of the gap.", "check_against_measurements": "This method missed its check: for six elements, differences between mean shifts were 0.32 V off, where 0.25 was allowed and predicting no change gives 0.44. That supports a large change's direction, and not its size. The other quantities are unchecked. No measured shift was compared for Sm.", "limits": "There is no silicon channel, gate metal or fixed charge, and the layer was put at the interface by hand. The potentials have no explicit long-range electrostatics. PET-MAD's energies favour large dipoles more than r²SCAN's do, so it probably exaggerates differences between layers. The slab's free faces can set its gap. The melt's height is fixed by an assumed volume for each oxide, which the added thickness mostly repeats.", "note": "This is one small glass. Its step scatters from glass to glass by 0.6 to 1.2 V, depending on the layer, so only the mean of many is a prediction. A state's shares are as our DFT code divides it among the atoms, and another division would give other shares.", "caution": "Some of these results are doubtful; see the notes after them.", "zero_of_the_shifts": "The blank only adds HfO₂ to HfO₂, which should shift nothing, yet its vacuum step lies 0.26 ± 0.05 V from that of the stack with no layer, for an unknown cause. So the zero of these shifts is unsure by about that much, and those from the blank were mostly more negative than the measured ones.", "threshold_shift_of_all_cells_V": {"mean": -0.351, "standard_error": 0.07, "cells": 128, "mean_from_the_stack_with_no_layer": -0.087}, "r2SCAN": {"vacuum_step_hafnia_less_silica_eV": -1.13, "slab_gap_eV": 4.333, "highest_filled_state_shares": {"Si": 0.01, "O": 0.95, "Hf": 0.02, "Ta": 0.0, "Sm": 0.02}, "lowest_empty_state_shares": {"Si": 0.0, "O": 0.41, "Hf": 0.57, "Ta": 0.0, "Sm": 0.01}, "threshold_shift_V": 0.169, "largest_force_left_eV_per_angstrom": 0.843, "dopants": {"Sm": {"effective_coordination_number": 5.01, "oxygen_bond_angstrom": 2.294, "share_of_its_oxygens_on_Si": 0.43, "share_of_its_oxygens_on_Hf": 0.61}, "Ta": {"effective_coordination_number": 4.85, "oxygen_bond_angstrom": 1.931, "share_of_its_oxygens_on_Si": 0.4, "share_of_its_oxygens_on_Hf": 0.3}}, "Si_O_Si_bridges": 41, "oxygens_on_one_Si": 14, "O_O_bonds": 0}, "structure_from_the_learned_potentials": {"cell_angstrom": [10.5, 10.5, 29.0], "elements": "Si O Si O O Si Si O Si O O O O Si O Si O O O O Si O Si O O Si Si Si O O O O Si O O Si O O O Si O O O Si O Si O O O O O O O Si Si O O O O O O O Si Si Si O Si O O Si O O Hf Hf Hf Hf Hf O O O Hf Hf O Hf Hf O O O O O O Hf O O O O O O Hf Hf O Hf O O O O O O Hf O O O Hf O Hf O Hf Hf O O O O O Hf O Hf O O O O O Hf Hf O Hf Hf O O O O O O O O O O Ta O O O O O O Sm O O O Ta Sm Sm O O O Sm Sm Sm", "tags": "1111001010010000000001011110000101010010101000101011001100011111111100112221222221112211211212121111121211121212221211212212121212211221211121221111111111111111111111", "positions_angstrom": [[7.411, 4.874, 8.835], [5.229, 2.728, 11.731], [9.052, 1.453, 16.089], [3.925, 9.882, 18.114], [0.617, 8.298, 5.516], [5.634, 7.336, 8.197], [6.605, 3.491, 11.623], [6.863, 6.361, 8.647], [10.279, 7.487, 10.829], [8.092, 10.269, 7.593], [0.619, 5.64, 5.652], [4.951, 7.802, 9.584], [3.835, 1.949, 5.026], [0.667, 4.243, 6.482], [4.625, 6.351, 7.371], [8.202, 0.136, 5.998], [4.425, 3.103, 7.268], [7.179, 9.641, 5.186], [0.771, 4.534, 8.081], [8.822, 2.155, 8.227], [4.677, 1.736, 8.106], [6.714, 4.16, 10.144], [8.435, 2.931, 6.86], [2.529, 8.67, 9.455], [6.856, 4.494, 12.923], [1.934, 6.575, 12.405], [3.857, 2.065, 11.17], [1.352, 7.004, 6.112], [7.817, 1.752, 5.875], [5.42, 7.312, 5.025], [9.778, 3.491, 6.16], [0.441, 6.165, 10.145], [3.579, 0.453, 5.669], [6.732, 10.35, 12.336], [2.006, 3.444, 6.05], [3.634, 8.041, 10.521], [9.753, 10.49, 5.518], [1.272, 7.04, 7.746], [10.394, 0.53, 15.867], [5.799, 8.831, 5.591], [4.022, 8.918, 11.809], [2.869, 7.014, 5.564], [2.77, 3.269, 11.226], [7.788, 0.97, 8.641], [6.238, 1.427, 8.43], [0.658, 9.84, 6.014], [8.945, 4.971, 9.209], [2.009, 0.063, 5.459], [0.249, 3.606, 10.51], [0.725, 9.852, 7.623], [8.044, 0.527, 10.136], [8.797, 7.418, 11.372], [3.978, 0.544, 7.247], [3.627, 3.347, 5.872], [1.318, 3.627, 11.74], [10.431, 8.581, 9.643], [5.976, 8.555, 7.184], [4.214, 4.76, 5.273], [7.401, 4.099, 7.383], [0.638, 2.696, 12.87], [0.822, 7.732, 12.076], [3.996, 1.727, 9.586], [6.411, 5.444, 14.262], [10.497, 4.804, 9.447], [7.894, 0.758, 11.731], [2.43, 6.74, 13.912], [1.154, 8.534, 8.588], [7.7, 0.622, 16.425], [4.566, 9.791, 5.108], [4.319, 6.324, 5.768], [9.237, 0.12, 12.414], [1.235, 5.09, 12.415], [6.912, 4.418, 22.444], [9.5, 2.665, 23.542], [4.249, 9.668, 23.535], [2.653, 4.287, 18.264], [9.502, 9.665, 23.54], [8.353, 0.919, 23.968], [5.503, 6.166, 21.959], [2.782, 6.167, 22.154], [1.666, 4.418, 22.446], [5.551, 6.173, 19.872], [1.41, 4.336, 20.317], [0.052, 2.751, 19.785], [9.499, 6.164, 23.541], [5.543, 4.421, 23.918], [9.197, 9.668, 18.213], [9.438, 7.773, 19.888], [0.293, 7.92, 23.908], [4.203, 7.825, 19.815], [9.16, 2.348, 17.49], [1.666, 7.919, 22.438], [9.085, 2.273, 14.702], [8.352, 4.418, 23.97], [3.885, 2.546, 18.269], [0.292, 4.414, 23.916], [9.41, 8.431, 14.646], [1.389, 0.901, 20.302], [2.745, 8.019, 18.352], [2.713, 0.954, 18.743], [4.206, 4.706, 19.475], [6.915, 7.913, 22.44], [6.921, 6.151, 18.421], [2.779, 2.67, 22.158], [6.624, 0.918, 20.287], [1.375, 2.611, 18.281], [7.217, 8.059, 16.466], [0.254, 2.66, 21.96], [5.315, 2.723, 19.81], [8.033, 6.164, 22.148], [6.701, 7.983, 20.297], [5.5, 2.676, 21.959], [6.916, 0.918, 22.44], [2.779, 9.669, 22.147], [0.004, 9.636, 19.844], [5.542, 0.92, 23.907], [7.84, 0.869, 18.538], [5.221, 9.656, 19.889], [8.353, 7.911, 23.968], [9.848, 5.452, 14.745], [8.028, 2.67, 22.153], [3.102, 7.922, 23.965], [9.382, 1.057, 19.897], [4.25, 2.67, 23.544], [1.437, 8.023, 20.274], [1.663, 0.918, 22.44], [4.813, 0.343, 14.729], [3.102, 0.916, 23.966], [7.153, 6.856, 13.898], [0.251, 9.669, 21.954], [5.543, 7.918, 23.911], [7.892, 7.98, 18.406], [8.612, 6.791, 15.473], [3.102, 4.421, 23.975], [4.251, 6.169, 23.544], [0.218, 6.179, 19.84], [5.502, 9.664, 21.952], [6.564, 9.697, 18.383], [9.539, 4.504, 19.306], [6.573, 4.37, 20.363], [0.258, 6.163, 21.961], [1.38, 9.704, 18.288], [0.293, 0.913, 23.914], [8.025, 9.665, 22.158], [2.017, 7.808, 16.4], [4.102, 0.91, 20.186], [3.477, 6.685, 15.52], [3.413, 0.928, 12.198], [4.361, 8.353, 14.667], [2.046, 9.99, 14.132], [4.875, 5.584, 14.592], [9.463, 7.011, 17.314], [7.313, 4.936, 15.556], [8.005, 8.639, 12.89], [7.836, 2.425, 11.914], [4.367, 7.385, 17.152], [2.998, 5.055, 16.48], [3.79, 9.929, 13.508], [9.3, 3.972, 13.488], [0.335, 0.728, 13.698], [1.74, 6.173, 18.54], [6.666, 2.589, 18.335], [3.056, 6.653, 11.208], [0.17, 8.945, 16.425], [5.495, 9.406, 16.3], [7.875, 4.29, 17.783]]}, "structure_after_r2SCAN": {"cell_angstrom": [10.5, 10.5, 29.0], "elements": "Si O Si O O Si Si O Si O O O O Si O Si O O O O Si O Si O O Si Si Si O O O O Si O O Si O O O Si O O O Si O Si O O O O O O O Si Si O O O O O O O Si Si Si O Si O O Si O O Hf Hf Hf Hf Hf O O O Hf Hf O Hf Hf O O O O O O Hf O O O O O O Hf Hf O Hf O O O O O O Hf O O O Hf O Hf O Hf Hf O O O O O Hf O Hf O O O O O Hf Hf O Hf Hf O O O O O O O O O O Ta O O O O O O Sm O O O Ta Sm Sm O O O Sm Sm Sm", "tags": "1111001010010000000001011110000101010010101000101011001100011111111100112221222221112211211212121111121211121212221211212212121212211221211121221111111111111111111111", "positions_angstrom": [[7.389, 4.863, 8.839], [5.263, 2.578, 11.731], [9.116, 1.554, 15.63], [4.31, 10.021, 17.913], [0.617, 8.298, 5.516], [5.634, 7.336, 8.197], [6.576, 3.462, 11.544], [6.863, 6.361, 8.647], [10.31, 7.493, 10.768], [8.092, 10.269, 7.593], [0.619, 5.64, 5.652], [4.978, 7.865, 9.555], [3.835, 1.949, 5.026], [0.667, 4.243, 6.482], [4.625, 6.351, 7.371], [8.202, 0.136, 5.998], [4.425, 3.103, 7.268], [7.179, 9.641, 5.186], [0.771, 4.534, 8.081], [8.822, 2.155, 8.227], [4.677, 1.736, 8.106], [6.572, 4.148, 10.066], [8.435, 2.931, 6.86], [2.538, 8.744, 9.402], [6.842, 4.512, 12.776], [2.015, 6.761, 12.391], [3.819, 2.135, 11.147], [1.352, 7.004, 6.112], [7.817, 1.752, 5.875], [5.42, 7.312, 5.025], [9.778, 3.491, 6.16], [0.476, 6.185, 10.094], [3.579, 0.453, 5.669], [6.819, 10.478, 12.41], [2.006, 3.444, 6.05], [3.671, 8.174, 10.453], [9.753, 10.49, 5.518], [1.272, 7.04, 7.746], [10.45, 0.73, 15.116], [5.799, 8.831, 5.591], [4.092, 9.164, 11.637], [2.869, 7.014, 5.564], [2.913, 3.491, 11.24], [7.788, 0.97, 8.641], [6.238, 1.427, 8.43], [0.658, 9.84, 6.014], [8.92, 4.882, 9.3], [2.009, 0.063, 5.459], [0.362, 3.682, 10.558], [0.725, 9.852, 7.623], [7.996, 0.458, 10.114], [8.839, 7.337, 11.295], [3.978, 0.544, 7.247], [3.627, 3.347, 5.872], [1.453, 3.814, 11.771], [10.435, 8.601, 9.603], [5.976, 8.555, 7.184], [4.214, 4.76, 5.273], [7.401, 4.099, 7.383], [0.798, 2.87, 12.899], [0.857, 7.864, 11.99], [3.947, 1.769, 9.569], [6.53, 5.497, 14.101], [10.503, 4.807, 9.448], [7.946, 0.838, 11.686], [2.558, 7.005, 13.854], [1.164, 8.542, 8.557], [7.895, 0.592, 16.149], [4.566, 9.791, 5.108], [4.319, 6.324, 5.768], [9.344, 0.227, 12.25], [1.302, 5.282, 12.432], [7.293, 4.572, 22.213], [9.88, 2.819, 23.311], [4.63, 9.822, 23.304], [2.98, 4.412, 18.102], [9.882, 9.819, 23.309], [8.733, 1.073, 23.737], [5.884, 6.32, 21.728], [3.162, 6.321, 21.924], [2.046, 4.572, 22.215], [5.913, 6.305, 19.636], [1.817, 4.475, 20.084], [0.452, 2.884, 19.613], [9.879, 6.318, 23.311], [5.924, 4.575, 23.688], [9.592, 9.802, 17.952], [9.82, 7.972, 19.732], [0.674, 8.074, 23.677], [4.593, 7.974, 19.594], [9.446, 2.301, 17.096], [2.046, 8.073, 22.208], [8.66, 2.567, 14.477], [8.732, 4.572, 23.739], [4.247, 2.702, 18.06], [0.673, 4.568, 23.685], [9.735, 8.294, 14.448], [1.776, 1.062, 20.092], [3.086, 8.181, 18.192], [3.102, 1.11, 18.54], [4.576, 4.845, 19.251], [7.295, 8.067, 22.209], [7.298, 6.29, 18.23], [3.159, 2.824, 21.928], [7.023, 1.067, 20.064], [1.727, 2.736, 18.068], [7.575, 8.167, 16.3], [0.635, 2.814, 21.729], [5.708, 2.875, 19.578], [8.414, 6.318, 21.917], [7.082, 8.122, 20.09], [5.88, 2.83, 21.728], [7.296, 1.072, 22.21], [3.159, 9.823, 21.916], [0.387, 9.81, 19.601], [5.922, 1.074, 23.676], [8.229, 0.984, 18.279], [5.604, 9.805, 19.683], [8.733, 8.065, 23.737], [9.958, 5.2, 15.089], [8.409, 2.824, 21.923], [3.483, 8.076, 23.734], [9.766, 1.211, 19.638], [4.63, 2.824, 23.314], [1.821, 8.204, 20.02], [2.044, 1.072, 22.21], [4.917, 0.6, 14.536], [3.483, 1.07, 23.735], [7.465, 6.781, 13.745], [0.632, 9.823, 21.724], [5.924, 8.072, 23.68], [8.272, 8.105, 18.254], [8.865, 6.822, 15.421], [3.482, 4.575, 23.745], [4.631, 6.323, 23.313], [0.53, 6.33, 19.568], [5.882, 9.818, 21.721], [6.962, 9.821, 18.212], [9.948, 4.603, 19.096], [6.952, 4.503, 20.133], [0.639, 6.317, 21.73], [1.76, 9.912, 18.054], [0.673, 1.067, 23.683], [8.406, 9.819, 21.927], [2.366, 7.945, 16.278], [4.488, 1.063, 19.974], [3.724, 6.752, 15.42], [3.121, 1.04, 12.118], [4.725, 8.497, 14.459], [2.293, 9.904, 14.192], [4.981, 5.759, 14.251], [9.787, 7.038, 17.252], [7.293, 5.041, 15.455], [8.142, 8.702, 12.844], [7.881, 2.487, 11.711], [4.684, 7.409, 16.966], [3.236, 5.135, 16.264], [4.009, 9.961, 13.46], [9.374, 4.171, 13.323], [0.896, 0.663, 13.002], [2.102, 6.316, 18.356], [7.021, 2.678, 18.093], [3.118, 6.817, 11.189], [0.555, 9.231, 16.044], [5.908, 9.683, 16.103], [8.298, 4.373, 17.433]]}, "notes_on_the_results": {"known_limit": "Where our DFT code holds a lanthanide's 4f shell in the core, it uses pslibrary's PAW files with an added f projector. That projector was set by agreement with VASP, so a repeat in VASP isn't wholly independent. "}, "run_times": ["melt and quench of 2 cells with the learned potential PET-MAD, 64 runs (166 atoms): 3,091 to 5,809 s each on 4 vCPUs (AMD EPYC, Intel Xeon).", "r²SCAN relaxation in our DFT code, 128 runs (166 atoms): 147 to 1,119 s each on 16 vCPUs (AMD EPYC, Intel Xeon).", "HSE06 single point in our DFT code, 4 runs (166 atoms): 480 to 665 s each on 16 vCPUs (AMD EPYC)."]}